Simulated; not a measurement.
{"formula": "RbSbSe2", "space_group": "P-1", "property": "relaxed structure and formation energy", "method": {"name": "r²SCAN+rVV10", "program": "dft", "known_error": "On compounds with a large volume per atom in our tests, it missed measured formation enthalpies by 0.06 eV per atom and volumes by 1.7% on average. Its competing phases and elements may have used any of our builds. Put on one zero, their energies agreed within 0.13 meV per atom in nine of ten, but about one magnetic run in fifty ended in another state."}, "notes": ["A learned potential took the relaxation's first steps, and DFT finished it. No distortion of lower symmetry was looked for, except any that an order of spins or orbitals brings, so the crystal may be unstable against one.", "The values with spin–orbit coupling rest on a further run, with no atom moved. All the others leave it out.", "The hull is built from a list of measured and predicted phases of these elements, in the same method. Most of those were relaxed by a learned potential and then loosely by DFT, which in a few left the potential's cell as it was.", "A label such as Rb1 counts that element's sites, in the structure's order.", "The formation energy is relative to bcc Rb, rhombohedral Sb and trigonal Se.", "The relaxed crystal is itself among the listed phases, one from the Materials Project.", "The gap in r²SCAN+rVV10 is typically 20 to 30% too narrow, by our tests."], "structure": {"cell": {"a": 6.632, "b": 6.69, "c": 12.632, "alpha": 101.14, "beta": 99.34, "gamma": 104.26}, "sites": [["Rb", "2i", 0.173, 0.4386, 0.348], ["Rb", "2i", 0.2152, 0.8919, 0.0784], ["Sb", "2i", 0.2787, 0.9845, 0.5845], ["Sb", "2i", 0.3003, 0.4121, 0.8478], ["Se", "2i", 0.2523, 0.0107, 0.818], ["Se", "2i", 0.2846, 0.3795, 0.6231], ["Se", "2i", 0.2979, 0.4218, 0.0925], ["Se", "2i", 0.3225, 0.9815, 0.3646]], "relaxed_in": "r²SCAN+rVV10", "before_relaxation": {"source": "a calculated one from the Open Quantum Materials Database", "space_group": "P-1", "cell": {"a": 6.847, "b": 6.868, "c": 12.854, "alpha": 101.17, "beta": 99.39, "gamma": 104.64}, "sites": [["Rb", "2i", 0.1772, 0.436, 0.3464], ["Rb", "2i", 0.2218, 0.8979, 0.0825], ["Sb", "2i", 0.2855, 0.9902, 0.586], ["Sb", "2i", 0.3085, 0.411, 0.8492], ["Se", "2i", 0.2565, 0.0142, 0.8174], ["Se", "2i", 0.2893, 0.3782, 0.6241], ["Se", "2i", 0.295, 0.4242, 0.0888], ["Se", "2i", 0.3224, 0.9767, 0.3663]]}}, "values": {"formation_energy_eV_per_atom": -0.819, "energy_above_hull_meV_per_atom": 0, "cohesive_energy_eV_per_atom": 3.08, "band_gap_eV": 1.73, "gap_is_direct": false, "least_direct_gap_eV": 1.81, "density_g_per_cm3": 4.67, "volume_Å3_per_atom": 32.49, "magnetic_order": "none", "formation_energy_with_spin_orbit_eV_per_atom": -0.815, "band_gap_with_spin_orbit_eV": 1.68, "least_direct_gap_with_spin_orbit_eV": 1.77, "dimensions_of_bonding": 3, "is_polar": false, "nearest_neighbours_Å": {"Sb–Se": 2.54, "Rb–Se": 3.36}, "neighbours": {"Rb1 and Rb2": "7 Se at 3.36 to 3.71 Å", "Sb1 and Sb2": "4 Se at 2.54 to 3.08 Å [SbSe₄, with angles of 86 to 177°]", "Se1 and Se3": "2 Sb (1 at 2.54 to 2.57 and 1 at 2.96 to 3.08 Å) and 4 Rb at 3.36 to 3.71 Å", "Se2 and Se4": "2 Sb at 2.56 to 2.84 Å (92 to 93° apart) and 3 Rb at 3.44 to 3.58 Å"}, "shortest_distances_of_other_pairs_Å": {"Rb–Sb": 3.88, "Sb–Sb": 3.89, "Rb–Rb": 3.93}, "lowest_mixture_of_other_formulas": [{"formula": "Rb2Sb4Se7", "space_group": "C2/c", "share_of_atoms": 0.65, "formation_energy_eV_per_atom": -0.619, "structure_is_by_analogy": true}, {"formula": "Rb3SbSe3", "space_group": "P2_13", "share_of_atoms": 0.35, "formation_energy_eV_per_atom": -1.128, "structure_is_from": "the Materials Project"}], "energy_above_that_mixture_meV_per_atom": -22}, "notes_on_the_results": {"notes": ["Through its 4 Se, each Sb shares edges with 2 Sb. That count leaves out Rb.", "Another structure of this formula, one from Alexandria in space group C2/c, lies 20 meV per atom above the crystal.", "No moments survive from a start with parallel spins.", "The band gap is indirect, from the zone-boundary point k = (0.5, 0, 0) to a point near k = (0.15, −0.49, 0.36). The least direct gap lies at a point near k = (0.06, 0.49, −0.12). Here k is in the reciprocal axes of the conventional cell."]}, "run_times": {"relaxation_and_ground_state": ["r²SCAN+rVV10 single point, 2 runs (16 atoms): 27 s (24 k-points, spin-polarised) and 28 s (84 k-points) on 16 vCPUs (Intel Xeon).", "r²SCAN+rVV10 single point (16 atoms, 18 k-points): 24 s on 4 vCPUs (Intel Xeon).", "r²SCAN+rVV10 relaxation (16 atoms, 24 k-points, 8 steps): 12 s on 16 vCPUs (Intel Xeon).", "r²SCAN+rVV10 single point with band energies, 3 runs (16 atoms, 24 k-points): from 18 s (bands at 45 k-points) to 22 s (bands at 110 k-points) on 16 vCPUs (Intel Xeon), summing to 60 s.", "r²SCAN+rVV10+SOC single point with band energies (16 atoms, 18 k-points, bands at 17 k-points): 90 s on 16 vCPUs (Intel Xeon).", "Together these used 59 vCPU-minutes."]}}